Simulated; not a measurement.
{"formula": "KFeNpN3", "space_group": "P-1", "property": "electric field gradients and quadrupole couplings", "method": {"name": "r²SCAN", "program": "dft", "known_error": "In our tests on 74 crystals, none a known magnet or with a U, 83 quadrupole couplings lay typically 10% from the measured ones, but small ones can be far off, and in four salts with nearly degenerate d orbitals Fe's Mössbauer splittings were mostly 1.6 to 3 times too large."}, "notes": ["The gradients are for atoms at rest. Vzz is the tensor's principal value of largest size. A coupling is the size of eQVzz/h, for the isotope's tabulated quadrupole moment Q (Stone, IAEA, INDC(NDS)-0833, 2021). A site's number counts its element's sites in the structure's order.", "Spin–orbit coupling is left out, which can move the gradients at and beside Np. In our tests it moved some heavy elements' by next to nothing, and Bi's in Bi₂Se₃ by over half.", "The gradients are those of the magnetic state, whose order, uneven filling of the orbitals or slight distortion can give a site a gradient or an asymmetry that the structure's symmetry forbids. Where it makes a site's atoms differ, the largest is given. An NQR line leaves out the hyperfine field of that order, which would split it.", "The remaining notes are on the crystal's structure and ground state.", "A partly filled 5f shell has several states in r²SCAN, and a calculation can end in one that is up to 0.1 eV per atom above the lowest, with another gap and another ranking of the magnetic orders. An order of the 5f electrons can distort a crystal far more here than it really does: in our tests it strained a cubic one by 3.5%.", "The ground state's moments on neptunium are the spins alone, without the orbital moments that spin–orbit coupling brings. The real moments on neptunium, and their order, may be quite different, or they may vanish.", "r²SCAN puts the filled 5f levels of neptunium too high and the empty ones too low, so the real gap may be much wider than r²SCAN's.", "The ground state's two gaps alone don't show whether spin–orbit coupling has inverted the bands.", "r²SCAN can choose the wrong magnetic order, or give one to a crystal that really has none."], "caution": "Some of these results are doubtful; see the notes after them.", "values": {"sites": {"K": {"Vzz_1e21_V_per_m2": -2.33, "asymmetry": 0.73, "isotope": "39K", "quadrupole_coupling_size_MHz": 3.39, "highest_NQR_line_MHz": 1.84}, "Fe": {"Vzz_1e21_V_per_m2": 8.56, "asymmetry": 0.86}, "Np": {"Vzz_1e21_V_per_m2": null}, "N1": {"Vzz_1e21_V_per_m2": 1.4, "asymmetry": 0.77, "Vzz_axis": "towards a neighbouring Fe", "isotope": "14N", "quadrupole_coupling_size_MHz": 0.691, "highest_NQR_line_MHz": 0.652}, "N2": {"Vzz_1e21_V_per_m2": 1.39, "asymmetry": 0.66, "Vzz_axis": "at 74° to its shortest bond (to Fe)", "isotope": "14N", "quadrupole_coupling_size_MHz": 0.687, "highest_NQR_line_MHz": 0.628}, "N3": {"Vzz_1e21_V_per_m2": 0.92, "asymmetry": 0.45, "Vzz_axis": "at 74° to its shortest bond (to Np)", "isotope": "14N", "quadrupole_coupling_size_MHz": 0.456, "highest_NQR_line_MHz": 0.393}}}, "structure": {"cell": {"a": 3.476, "b": 7.775, "c": 8.01, "alpha": 75.96, "beta": 89.6, "gamma": 86.82}, "sites": [["K", "2i", 0.2309, 0.1954, 0.2842], ["Fe", "2i", 0.2402, 0.0771, 0.901], ["Np", "2i", 0.2653, 0.6559, 0.3396], ["N", "2i", 0.1915, 0.165, 0.6604], ["N", "2i", 0.2731, 0.8447, 0.0466], ["N", "2i", 0.2915, 0.5253, 0.6384]], "relaxed_in": "r²SCAN", "starting_structure": "a calculated one from the Alexandria database"}, "ground_state": {"method": "r²SCAN", "program": "dft", "energy_above_hull_meV_per_atom": 38, "magnetic_order": "antiferromagnetic"}, "notes_on_the_results": {"notes": ["In 10²¹ V/m², Vzz comes out as +78.1 (asymmetry 0.11) at Np. That isn't given as a value, since the f shell may be partly filled, and this calculation can't be relied on for which of its orbitals are filled.", "By Löwdin's projections, N1's p orbital along the axis of Vzz holds 1.34 electrons, and the two across it 1.36 each on average; N2's p orbital along the axis of Vzz holds 1.39 electrons, and the two across it 1.43 each on average; N3's p orbital along the axis of Vzz holds 1.34 electrons, and the two across it 1.32 each on average. These counts move charge from anions to cations, so they compare only between sites with like neighbours, and to about 0.03 electron. In our tests an imbalance of under 0.2 electron followed the gradient poorly.", "Where the asymmetry is near 1, Vzz's sign and axis say little.", "The remaining notes are on the crystal's structure and ground state.", "The crystal's relaxation began in space group P2_1/m with 12 atoms in the primitive cell, and didn't keep that symmetry."]}, "run_times": {"this_property": ["r²SCAN single point with electric field gradients (24 atoms, 96 k-points, spin-polarised): 2.1 min on 16 vCPUs (Intel Xeon).", "r²SCAN single point (24 atoms, 96 k-points, spin-polarised): 1.8 min on 16 vCPUs (Intel Xeon).", "Together these used 63 vCPU-minutes."]}}